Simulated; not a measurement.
{"formula": "RbBa2Os3O12", "space_group": "R-3m", "property": "orbital make-up of the electronic states", "method": {"name": "r²SCAN, with Löwdin's projections of the states", "program": "our DFT code", "known_error": "In our tests on 61 crystals, our DFT code and VASP agreed within 0.05 eV on a centre and 1 point on a share nine times in ten, but another choice of orbitals often changes a share by 10 to 60% of itself, and typically moves a centre by 0.1 eV, or by 0.3 for an early metal's d and 0.7 for a metal's p."}, "notes": ["Our DFT code projects the states on free atoms' orbitals, made orthogonal by Löwdin's method, and our own script averages over energy, so counts and shares are approximate.", "A shell's centre is the mean energy of the middle 80% of its filled states, over all its element's atoms, and its marks are the means around their 10% and 90% points. Its count includes its share of the bonds, so a formally empty shell has one too.", "What a shell has below the lowest energy that is counted, as in the 2s bands of N, O and F, is left out, so its count can be short.", "Energies are from the Fermi level, and states are counted down to −12 eV, or −17 for Rb 4p and Ba 5p. A shell may have gaps between its marks, so its centre is a mean and needn't be a level. Weight in a distant band can pull a mark far out, and the centre too.", "Densities of states are of both spins, and are converged to about 5%, except beside narrow peaks and in dips. Those at the Fermi level are averaged over about 0.1 eV, so beside a steep edge they take in its tail.", "The empty d shell of Rb isn't projected on, though those of Ca, Sr and Ba are. So the other atoms' figures take in part of that weight, and can read up to about a fifth higher than they would beside one of those three.", "The rest of the states lies in shells that aren't named, such as most elements' outer s, or in no orbital, as between the atoms. Most metals' empty p shells aren't projected on, so their neighbours' counts and shares take in part of that weight.", "The empty d shell of Ba is projected on for the shares, and not for the counts.", "The d shell of Ba is wide enough to take in part of the neighbours' states, so its weight at the Fermi level can be too high.", "These states are calculated without spin–orbit coupling, which would split Ba 5p, Os 5d and Rb 4p.", "The remaining notes are on the crystal's structure and ground state.", "Without a U, r²SCAN can turn an insulating oxide or halide with moments into a metal.", "r²SCAN can give a metal moments that are too large, or that the real one lacks, and can choose the wrong order."], "caution": "The crystal's structure or ground state is in some doubt; see the notes after the results.", "structure": {"cell": {"a": 7.26, "c": 17.006}, "sites": [["Rb", "3a", 0, 0, 0], ["Ba", "6c", 0, 0, 0.3938], ["Os", "9d", 0.5, 0, 0.5], ["O", "18h", 0.1271, 0.8729, 0.733], ["O", "18h", 0.1361, 0.8639, 0.1437]], "relaxed_in": "r²SCAN", "starting_structure": "a calculated one from the Alexandria database"}, "values": {"filled_shells": {"Rb 4p": {"electrons_per_atom": 5.9, "centre_eV": -10.29, "lower_mark_eV": -10.4, "upper_mark_eV": -9.0}, "Ba 5p": {"electrons_per_atom": 5.9, "centre_eV": -12.7, "lower_mark_eV": -13.0, "upper_mark_eV": -11.8}, "Os 5d": {"electrons_per_atom": 5.0, "centre_eV": -5.75, "lower_mark_eV": -8.0, "upper_mark_eV": -0.7}, "O 2p": {"electrons_per_atom": 4.8, "centre_eV": -4.29, "lower_mark_eV": -7.4, "upper_mark_eV": -2.3}}, "states_at_the_fermi_level_per_eV_per_atom": 0.1, "mean_states_per_eV_per_atom_in_ranges_from_the_fermi_level": {"−1.5 to 0 eV": 0.19, "−0.3 to 0 eV": 0.21, "0 to 0.3 eV": 0.18, "0 to 1.5 eV": 0.48}, "shares_at_the_fermi_level_percent": {"Os 5d": 56, "O 2p": 38, "Ba 5d": 4, "the rest": 3}, "states_at_the_fermi_level_per_eV_per_atom_of_its_element": {"Ba 5d": 0.033, "Os 5d": 0.34, "O 2p": 0.057}}, "ground_state": {"method": "r²SCAN", "program": "our DFT code", "energy_above_hull_meV_per_atom": 28, "magnetic_order": "ferromagnetic", "kind_of_order_is_decided_in_this_method": false}, "notes_on_the_results": {"notes": ["Within 1.5 eV of the Fermi level the density of states, per eV and atom and averaged over about 0.1 eV, is highest (1.39) at +0.70 eV. It stays above half of that from +0.43 to +0.93 eV. Within 1.5 eV of the Fermi level it is lowest (0.000) at the upper end of that range.", "The remaining notes are on the crystal's structure and ground state.", "The magnetic order is undecided, since a rougher run with opposed spins, which are slight within the atomic spheres, ended near or below parallel spins and wasn't followed up."]}, "run_times": {"this_property": ["Our DFT code, r²SCAN single point with density of states, 2 runs (18 atoms, 6×6×6 k-mesh, 11×11×11 k-mesh for the density of states, spin-polarised): 70 to 94 s each on 16 vCPUs (Intel Xeon).", "Of these, the runs added for the analysis of the shells (methods run: r²SCAN) used 19 vCPU-minutes.", "Of these, the runs added for the analysis of the Fermi level (methods run: r²SCAN) used 25 vCPU-minutes.", "A calculation may also rest on runs that weren't added for it."]}}